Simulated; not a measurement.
{"what": "The passage of one K atom through monolayer 1T-HfSe₂ with no defect.", "series": ["Metals through monolayer 1T-HfSe₂ with no defect (the metal changes)", "K through openings in monolayer 1T-HfSe₂ (the opening changes)", "K through sheets with no defect (the sheet changes)"], "method": "Plane-wave PAW DFT in our DFT code, with a smooth cutoff about 450 eV, Gaussian smearing of 0.01 eV, a dipole correction and a search for lower electronic states at each minimum and top. Structures, and every value that names no other method, are from r²SCAN+rVV10 on Γ alone, at its own lattice constant. The values of HSE06+rVV10, rev-vdW-DF2, RPBE are single points at those structures, and not their own minima or saddles. HSE06's rVV10 has our DFT code's own fitted damping. RPBE has no dispersion. Each value under energies includes the change that r²SCAN+rVV10 gave on a Γ-centred 3×3 k-mesh. The periodic cell is neutral, with one guest, and the sheet free-standing, with no substrate, metal film or field. Energies are static, with no zero-point or thermal terms, and with collinear spin and no spin–orbit coupling.", "search": "The learned potential PET-MAD-S 1.6 proposed the structures: it dropped the atom on up to ten spots of each face (or of one, where they're alike) and put it at 16 random places in the sheet, all within 2.5 Å of the cell's middle, and relaxed 8 ways through, of which 2 had their minima relaxed in DFT. The minima and tops given here were then relaxed in r²SCAN+rVV10, with every atom free and the cell fixed, the tops by a climbing elastic band. The atom was also dropped on any of the usual sites that those lacked in r²SCAN+rVV10 itself. The path is the lowest over all those hops, which may be joined through copies by symmetry. Hops that looked far lower than the highest weren't climbed. No path was tried on which the atom stays behind in place of one of the sheet's, so a lower route may exist.", "lab_check": "The barriers are unchecked, as we found no measured one for a metal's passage through a known opening. Against related measurements, mostly on supported sheets or bulk crystals, r²SCAN+rVV10 missed two of our marks. Taking a top under the free atom's energy plus 0.3 eV as passable, it gave 4 of 5 reported outcomes (3 of them inferred with DFT's help), but not the only one that was blocked, Au at bilayer silica. For K on graphene it gave a binding 46% (0.46 eV) stronger, and a height just over 7% lower, than those on graphite, against marks of 25% and 7%. It met our marks on 6 bond lengths in graphene's holes (1.2% off on average; 4 are EXAFS fits of N-doped carbon powders) and on adatoms' sites and magnetism (5 of 6 right, but not Co's site).", "known_errors": "The search can miss a lower path or minimum. A second one, with other random starts and twice the effort, moved 5 of 58 random cases' barriers by over 0.1 eV: one down by 0.4 eV (53%), and four up by 8 to 14%. Another learned potential led DFT to a barrier over 0.1 eV lower in 2 of 27 (by 4 to 5%), and to such a deeper minimum in 1 of 28 (by 7% of its binding). Cells about twice as large moved 10 barriers by 0.05 eV on average (1.5% of their mean, but 45% of the smallest), and their binding energies by up to 7%, though the cases that depend most on the k-mesh weren't among them. In 4 cases VASP, on the same structures, differed by up to 0.02 eV in the barrier (at most 8%) and up to 0.13 eV in the binding energy (29% of that one).", "definitions": "A minimum counts if the guest has pulled none of the sheet's atoms from its place, or else only where no other was found. A landing is the lowest such one that an atom dropped from that side relaxed into, which can lie within the sheet, or at which the proposed paths stopped at over 2.1 Å from the middle on that side, if the way from there has the same top. A barrier is the path's top over that landing, so it leaves out the energy to get away again afterwards. The binding energy is the free atom's and the empty sheet's, less that of the deepest minimum that counts, which needn't lie on the path. A height is over the sheet's middle plane, as that lies about the atom. The solid metal is bcc K.", "doubts": ["Some of these results are doubtful; see the notes after them."], "empty_sheet": {"cell": "Hf16Se32", "unstrained_lattice_constant_A": 3.755, "faces_are_alike": true, "widest_straight_channel_radius_to_the_nuclei_A": 1.24, "cell_moment_muB": {"r²SCAN+rVV10": 0.0, "HSE06+rVV10": 0.0, "rev-vdW-DF2": 0.0, "RPBE": 0.0}, "highest_filled_and_lowest_empty_level_from_the_upper_vacuum_eV": {"r²SCAN+rVV10": [-5.88, -4.96], "HSE06+rVV10": [-6.13, -4.84]}}, "free_atom_moment_muB": {"r²SCAN+rVV10": 1.0, "HSE06+rVV10": 1.0, "rev-vdW-DF2": 1.0, "RPBE": 1.0}, "energies": {"barrier_from_above_eV": {"r²SCAN+rVV10": 6.34, "HSE06+rVV10": 6.4, "rev-vdW-DF2": 5.62, "RPBE": 5.59}, "binding_energy_eV": {"r²SCAN+rVV10": 2.67, "HSE06+rVV10": 2.56, "rev-vdW-DF2": 2.5, "RPBE": 2.18}, "top_over_the_free_atom_eV": {"r²SCAN+rVV10": 3.68, "HSE06+rVV10": 3.84, "rev-vdW-DF2": 3.12, "RPBE": 3.4}, "deepest_minimum_over_the_solid_metal_eV": {"r²SCAN+rVV10": -1.74}, "top_over_the_solid_metal_eV": {"r²SCAN+rVV10": 4.6}}, "agreement": {"barrier_from_above": "The 4 functionals span 0.81 eV (13% of r²SCAN+rVV10's value), and agree on the sign.", "binding_energy": "The 4 functionals span 0.49 eV (18% of r²SCAN+rVV10's value), and agree on the sign.", "top_over_the_free_atom": "The 4 functionals span 0.72 eV (20% of r²SCAN+rVV10's value), and agree on the sign."}, "rates": {"about": "log₁₀ of the passages a second of an atom at the upper landing, by Arrhenius's law with an assumed, and not calculated, attempt frequency of 10¹³ per second. It leaves out getting away on the far side, and the atom's leaving by easier ways.", "at_100_C": {"r²SCAN+rVV10": -72.6, "HSE06+rVV10": -73.4, "rev-vdW-DF2": -62.9, "RPBE": -62.5, "spread_in_decades": 10.9}, "at_400_C": {"r²SCAN+rVV10": -34.5, "HSE06+rVV10": -34.9, "rev-vdW-DF2": -29.1, "RPBE": -28.9, "spread_in_decades": 6.1}}, "landing_from_above": {"height_A": 3.87, "nearest_neighbours_A": {"Se": [3.17, 3.18, 3.18]}, "guest_hirshfeld_moment_muB": 0.0, "guest_bader_charge_e": 0.89, "largest_move_of_a_sheet_atom_A": 0.06, "cell_moment_muB": {"r²SCAN+rVV10": 1.0, "HSE06+rVV10": 1.0, "rev-vdW-DF2": 1.0, "RPBE": 1.0}, "about_the_moments": "On the finer k-mesh r²SCAN+rVV10 gives the cell 0.35 μB, so these moments, and the splitting of any levels, come partly from the coarser one.", "highest_filled_and_lowest_empty_level_from_the_upper_vacuum_eV": {"r²SCAN+rVV10": [-3.9, -3.83], "HSE06+rVV10": [-3.95, -3.73]}}, "top_of_the_path": {"height_A": 0.65, "nearest_neighbours_A": {"Hf": [2.78, 3.05, 3.46, 3.76], "Se": [2.8, 3.0, 3.14, 3.19, 3.3]}, "guest_hirshfeld_moment_muB": 0.0, "guest_bader_charge_e": 0.71, "sheet_bonds_opened": ["Hf–Se from 2.67 to 5.20 Å", "Hf–Se from 2.67 to 5.23 Å", "Hf–Se from 2.67 to 4.62 Å"], "largest_move_of_a_sheet_atom_A": 1.69, "cell_moment_muB": {"r²SCAN+rVV10": 1.0, "HSE06+rVV10": 1.0, "rev-vdW-DF2": 1.0, "RPBE": 1.0}, "about_the_moments": "On the finer k-mesh r²SCAN+rVV10 gives the cell 0.33 μB, so these moments, and the splitting of any levels, come partly from the coarser one.", "highest_filled_and_lowest_empty_level_from_the_upper_vacuum_eV": {"r²SCAN+rVV10": [-5.05, -4.88], "HSE06+rVV10": [-5.12, -4.76]}, "energy_of_bending_the_sheet_alone_eV": 4.24}, "path": {"about": "From above to below, in r²SCAN+rVV10, without the finer mesh. Energies count from the landing from above, and the images' include the smearing's entropy.", "steps": [{"minimum_eV": 0.0, "height_A": 3.87, "nearest_neighbours_A": {"Se": [3.17, 3.18, 3.18]}}, {"hop": "climbed", "top_eV": 5.6, "images_height_A": [3.87, 4.0, 3.36, 0.65, -1.36, -3.47, -4.08, -3.97, -3.87], "images_eV": [0.0, 1.25, 3.46, 5.6, 5.11, 3.14, 1.26, 0.04, 0.0], "images_cell_moment_muB": [1.0, 1.0, 1.0, 1.0, 1.0, 1.0, 1.0, 1.0, 1.0]}, {"minimum_eV": 0.0, "height_A": -3.87, "nearest_neighbours_A": {"Se": [3.17, 3.18, 3.18]}}]}, "structures": {"about": "Cartesian positions in Å, from r²SCAN+rVV10, of the guest and of 24 of the sheet's atoms about its way.", "cell": [[15.019, 0.0, 0.0], [-7.51, 13.007, 0.0], [0.0, 0.0, 17.0]], "empty": ["Hf -0.94 1.63 0.00", "Se 0.94 0.54 1.56", "Se -0.94 -0.54 -1.55", "Hf -2.82 4.88 0.00", "Se -0.94 3.79 1.56", "Se -2.82 2.71 -1.56", "Hf 0.94 -1.63 0.00", "Se 2.82 -2.71 1.55", "Se 0.94 -3.79 -1.56", "Hf 2.81 1.63 0.00", "Se 4.69 0.54 1.56", "Se 2.82 -0.54 -1.56", "Hf 0.94 4.88 0.00", "Se 2.82 3.79 1.55", "Se 0.94 2.71 -1.56", "Hf 4.69 -1.62 0.00", "Se -4.69 -2.71 1.56", "Hf -4.69 1.62 0.00", "Se -2.82 0.54 1.56", "Se -4.69 -0.54 -1.56", "Hf -0.94 -4.88 0.00", "Hf -2.82 -1.62 0.00", "Se -0.94 -2.71 1.56", "Se -2.82 -3.79 -1.55"], "landing_from_above": ["K -0.93 -0.54 3.85", "Hf -0.94 1.65 -0.05", "Se 0.95 0.55 1.53", "Se -0.93 -0.54 -1.56", "Hf -2.82 4.88 0.00", "Se -0.94 3.78 1.55", "Se -2.82 2.72 -1.56", "Hf 0.96 -1.64 -0.05", "Se 2.80 -2.70 1.55", "Se 0.94 -3.81 -1.56", "Hf 2.84 1.64 -0.02", "Se 4.68 0.54 1.58", "Se 2.83 -0.53 -1.57", "Hf 0.94 4.89 0.00", "Se 2.81 3.79 1.57", "Se 0.95 2.71 -1.57", "Hf 4.70 -1.62 0.00", "Se -4.68 -2.70 1.55", "Hf -4.73 1.65 -0.02", "Se -2.82 0.54 1.54", "Se -4.70 -0.53 -1.57", "Hf -0.94 -4.92 -0.02", "Hf -2.84 -1.63 -0.06", "Se -0.94 -2.72 1.54", "Se -2.81 -3.81 -1.57"], "top_of_the_path": ["K -0.49 -0.17 0.61", "Hf -0.93 2.44 1.48", "Se 1.09 1.30 2.69", "Se -0.94 -0.97 -2.44", "Hf -2.86 5.04 0.25", "Se -0.97 4.72 2.31", "Se -2.49 2.63 -0.76", "Hf 0.90 -2.23 -1.16", "Se 2.44 -2.77 1.03", "Se 1.07 -4.40 -2.34", "Hf 2.72 1.77 0.75", "Se 4.74 0.35 1.75", "Se 2.62 -0.24 -1.31", "Hf 0.98 5.10 0.28", "Se 2.97 4.14 1.86", "Se 0.69 2.63 -0.68", "Hf 4.60 -1.56 -0.08", "Se -4.37 -2.73 1.06", "Hf -4.52 1.64 0.57", "Se -2.84 0.92 2.39", "Se -4.59 -0.26 -1.45", "Hf -0.95 -5.30 -0.62", "Hf -2.79 -2.13 -1.08", "Se -0.95 -2.94 0.62", "Se -2.96 -4.31 -2.29"]}, "notes_on_the_results": {"doubts": ["The finer k-mesh moved r²SCAN+rVV10's barrier from 5.59 to 6.34 eV, so it probably depends on the cell's size too. On that mesh the guest leaves a band partly filled, which at this coverage costs an energy that a lone atom wouldn't pay."]}, "run_times": ["relaxation with r²SCAN+rVV10 in our DFT code (3 atoms): 8 s on 8 vCPUs (AMD EPYC).", "starting structures, relaxed by the learned potential PET-MAD-S 1.6 (48 atoms): 27 s on 4 vCPUs (AMD EPYC).", "r²SCAN+rVV10 relaxations in our DFT code, with searches for lower electronic states, 5 runs (48 to 49 atoms): 54 to 397 s each on 16 vCPUs (AMD EPYC, Intel Xeon 6975P-C).", "a search for resting places and paths, by the learned potential PET-MAD-S 1.6 (49 atoms): 399 s on 8 vCPUs (Intel Xeon).", "r²SCAN+rVV10 climbing elastic band in our DFT code, with a search for lower electronic states at its top, 2 runs (49 atoms): 1,078 to 1,760 s each on 16 vCPUs (AMD EPYC).", "single points in our DFT code, with searches for lower electronic states, by r²SCAN+rVV10, rev-vdW-DF2, RPBE, 4 runs (1 to 49 atoms): 61 to 1,871 s each on 16 vCPUs (AMD EPYC, Intel Xeon).", "HSE06+rVV10 single point in our DFT code, started from r²SCAN+rVV10's, with searches for lower electronic states, 2 runs (49 atoms): 40 to 57 s each on one H100.", "single points in our DFT code, with searches for lower electronic states, by r²SCAN+rVV10 (48 atoms): 111 s on 16 vCPUs (Intel Xeon).", "HSE06+rVV10 single point in our DFT code, started from r²SCAN+rVV10's, with searches for lower electronic states, 2 runs (1 to 48 atoms): 13 to 27 s each on one H200.", "r²SCAN+rVV10 relaxation of the solid metal in our DFT code (1 atoms): 17 s on 8 vCPUs (AMD EPYC)."]}